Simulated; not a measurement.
{"formula": "HgCd3Te4", "space_group": "I-42m", "property": "point defect", "of": {"defect": "La on Hg's site"}, "method": {"name": "r²SCAN+rVV10 supercell at one k-point, searched from several starting structures in PBEsol, corrected for its size, and set against HSE06's band edges", "program": "VASP 6.6.1, with our DFT code for the band edges and the permittivity, and pydefect 0.10.1 for the correction", "known_error": "Twenty donors' levels were 0.15 eV from measured ones on average, but the seven deeper than 0.1 eV were 0.4 off and the worst 1.4; formation energies were 0.5 eV off for Schottky and Frenkel pairs, nearly all in halides, and a like calculation of neutral oxygen vacancies was 0.8 eV off."}, "notes": ["Charges from +1 to −1 were calculated, in a supercell of 48 atoms whose images lie 12.2 Å apart. There, at one mean-value k-point, away from Γ, VASP relaxed seven defect structures with PBEsol, and then, with r²SCAN+rVV10, the best at each charge that the defect held. A relaxation stops, often at its first step in the second functional, once it is predicted to gain under 4 meV more in the first or 8 meV in the second, and that gain is counted. One that runs out of steps may have up to 50 meV left. The size correction (after Kumagai and Oba) uses a static permittivity of 12.9.", "Only the nearest neighbours are listed, so longer bonds may be left out.", "The remaining notes are on the crystal's structure and ground state.", "Without spin–orbit coupling, a narrow gap in r²SCAN+rVV10 of a compound of Sb, Te, Hg or Tl can be too wide as well as too narrow.", "With spin–orbit coupling a gap in r²SCAN+rVV10 is usually too narrow, so it needn't be nearer the real one than the gap without."], "caution": "Some of these results are doubtful; see the notes after them.", "values": {"stable_charges": null, "transition_levels": null, "formation_energy_with_fermi_level_at_valence_band_top_eV": null, "formation_energy_with_fermi_level_in_mid_gap_eV": null}, "structure": {"cell": {"a": 6.518, "c": 13.042}, "sites": [["Hg", "2a", 0, 0, 0], ["Cd", "2b", 0, 0, 0.5], ["Cd", "4d", 0, 0.5, 0.25], ["Te", "8i", 0.2494, 0.2494, 0.3747]], "relaxed_in": "r²SCAN+rVV10", "starting_structure": "a calculated one from the Alexandria database"}, "ground_state": {"method": "r²SCAN+rVV10", "program": "our DFT code", "energy_above_hull_meV_per_atom": 3, "magnetic_order": "none"}, "notes_on_the_results": {"notes": ["The band edges are HSE06's, by our DFT code, 1.1 eV apart. Aligned by the mean electrostatic potential, HSE06's valence-band top lies 0.21 eV below r²SCAN+rVV10's, and its conduction-band bottom 0.20 eV above r²SCAN+rVV10's, whose gap is 0.73 eV with the supercell's settings. These values leave out spin–orbit coupling, which narrows the ground state's gap by 0.25 eV. Unless it is said below, a deep level stays put while those edges move, so its depth changes by that edge's shift.", "The defect's levels aren't settled, since at a charge of −1 the whole cell rearranged. Started from the same rearrangement, the perfect supercell gains nothing that matters in PBEsol, so the rearrangement is the defect's own, and reaches too far for this cell.", "The study goes on without counting those runs of the defect, so none of the numbers below is settled. That leaves no calculated state at a charge of −1, though one there may be stable. It may lie far lower, so any formation energy below may be far too high, and any charge beyond those that were calculated is a guess. As the Fermi level rises through the gap, the defect's charge goes from +1 to 0. (+1/0) is shallow: no deeper state of its electron was found, and a hydrogen-like model with a calculated band mass of 0.086 free-electron masses binds it by under 0.01 eV.", "At a charge of +1, it has 4 Te at 3.07 Å, where Hg had 4 Te at 2.83 Å.", "Formation energy, not settled: 1.51 eV with the Fermi level in mid-gap (0.93 eV at the valence-band top and 2.07 eV at the conduction-band bottom), under the conditions of growth that favour the defect most, with chemical potentials, counted from the elements at 0 K, of −4.28 eV for La and 0.00 eV for Hg, in equilibrium with elemental Hg, solid CdTe from the Materials Project and solid LaTe₂ from the Materials Project. These energies put the crystal 3 meV per atom above its competing phases of other formulas, which is within the functional's error, so it is taken as level with them, which narrows the chemical potentials' range or fixes them.", "At a charge of −1 at least one starting structure didn't settle, or rearranged the whole cell, and is left out. Where La has a partly filled d or f shell, its levels are less sure, since r²SCAN misplaces such a shell. At a charge of −1 the extra electrons spread widely from each of the search's usual starting structures that settled in PBEsol, whose conduction band lies too low. So three distorted starting structures were relaxed again at a k-point where that band lies 0.28 eV higher. The lowest structure that kept those electrons localised is the best at that charge back at the usual k-point, but its distortion reaches too far for this cell. A DX centre isn't ruled out.", "These further numbers aren't settled. A state at a charge of −1 isn't counted, since the whole cell rearranged. If it is counted, then by r²SCAN+rVV10's own states, at +1 and −1, the uncounted state at a charge of −1 misses being stable by 0.44 eV.", "Another form of this crystal is 1 meV per atom lower, so this one may be unstable to a distortion that this supercell can't hold."]}, "run_times": {"this_property": ["Our DFT code, r²SCAN single point, 2 runs (8 atoms): 5 s (32 k-points) and 15 s (147 k-points) on 4 vCPUs (Intel Xeon 6975P-C).", "Our DFT code, r²SCAN single point with band energies, 3 runs (8 atoms, 75 k-points): from 7 s (bands at 4 k-points) to 22 s (bands at 61 k-points) on 4 vCPUs (AMD EPYC), summing to 49 s.", "Our DFT code, HSE06 single point (8 atoms, 75 k-points): 80 s on 16 vCPUs (Intel Xeon).", "Our DFT code, r²SCAN DFPT Γ-point phonons, permittivity and Born charges with their ground state (8 atoms, 147 k-points, further k-points of its own for the field's response): 69 s on 16 vCPUs (AMD EPYC).", "pydefect, finite-size charge corrections, 9 runs: 2 s each on 4 vCPUs (Intel Xeon), summing to 18 s.", "Its runs, timed or not, include those on the perfect crystal, and any on an element, but not those behind its hull of competing phases."]}}